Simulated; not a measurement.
{"formula": "BaCa14Mg", "space_group": "Amm2", "property": "Bader charges", "method": {"name": "r²SCAN, with Bader's analysis of the density", "program": "our DFT code", "known_error": "In our tests on over 100 crystals, our DFT code's and VASP's mean charges of an element differed by 0.01 e in the median, and by about 0.3 e at most, in perchlorates, where our DFT code's match a calculation with all the electrons."}, "notes": ["A Bader charge is not an oxidation state: in a salt it's usually smaller, and in an alloy it also counts how the atoms share the space.", "Our own script averages the atoms' charges, and gives any maximum of the density on a bond between two like atoms of a non-metal or metalloid to those atoms."], "caution": "Some of these results are doubtful; see the notes after them.", "values": {"mean_charges_e": null}, "structure": {"cell": {"a": 12.859, "b": 7.838, "c": 13.645}, "sites": [["Ba", "2a", 0, 0, 0], ["Ca", "2b", 0.5, 0, 0.0047], ["Ca", "2b", 0.5, 0, 0.5032], ["Ca", "4c", 0.2393, 0, 0.3407], ["Ca", "4c", 0.2576, 0, 0.8363], ["Ca", "4d", 0, 0.2447, 0.7515], ["Ca", "4e", 0.5, 0.2471, 0.2532], ["Ca", "8f", 0.2484, 0.2458, 0.5879], ["Mg", "2a", 0, 0, 0.5064]], "relaxed_in": "r²SCAN", "starting_structure": "a calculated one from the Alexandria database"}, "ground_state": {"method": "r²SCAN", "program": "our DFT code", "energy_above_hull_meV_per_atom": 26, "magnetic_order": "ferromagnetic"}, "notes_on_the_results": {"notes": ["A run for this analysis departs from the ground state's: a moment differs by 0.73 μB. So one of the two isn't converged, or they are in different states. For that reason its figures, which follow, don't count as the crystal's values.", "Bader charges, in e, as each element's mean: Ba +0.47 and Mg −1.82.", "The density has maxima away from the nuclei, whose 6.23 electrons per formula unit belong to no atom.", "Some are so faint that a small change of the density could remove them. Ca has +0.54 e with them and about +0.17 without, so its charge is not settled.", "The atoms' regions have mean volumes, in Å³, of: Ba 43.0, Ca 33.0 and Mg 66.9. They leave out 17% of the cell, where the density is under 0.001 electrons per bohr³ or belongs to no atom.", "The remaining notes are on the crystal's structure and ground state.", "DFT often gives a metal weak moments that the real one lacks, so this one's may not be real."]}, "run_times": {"this_property": ["Our DFT code, r²SCAN single point with Bader charges (16 atoms, 400 k-points, spin-polarised): 12 min on 16 vCPUs (AMD EPYC).", "Our DFT code, r²SCAN single point with Bader charges (16 atoms, 400 k-points, spin-polarised): 23 min on 32 vCPUs (AMD EPYC).", "Together these used 16 vCPU-hours."]}}